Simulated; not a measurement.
{"formula": "Zr3CrAl3Ge2", "space_group": "P-62m", "property": "Bader charges", "method": {"name": "r²SCAN, with Bader's analysis of the density", "program": "our DFT code", "known_error": "In our tests on over 100 crystals, our DFT code's and VASP's mean charges of an element differed by 0.01 e in the median, and by about 0.3 e at most, in perchlorates, where our DFT code's match a calculation with all the electrons."}, "notes": ["A Bader charge is not an oxidation state: in a salt it's usually smaller, and in an alloy it also counts how the atoms share the space.", "Our own script averages the atoms' charges, and gives any maximum of the density on a bond between two like atoms of a non-metal or metalloid to those atoms.", "Electrons between the atoms, as in an electride, count as an atom's unless the density has a maximum there.", "The remaining notes are on the crystal's structure and ground state.", "r²SCAN puts the magnetic metals Cr, Fe and Co too low in energy beside many of their compounds, so one that has been made can seem unstable, most of all where that element is among its competing phases.", "r²SCAN can give a metal moments that are too large, or that the real one lacks, and can choose the wrong order."], "structure": {"cell": {"a": 6.684, "c": 4.059}, "sites": [["Zr", "3f", 0.4198, 0, 0], ["Cr", "1a", 0, 0, 0], ["Al", "3g", 0.764, 0, 0.5], ["Ge", "2d", "1/3", "2/3", 0.5]], "relaxed_in": "r²SCAN", "starting_structure": "a calculated one from the Alexandria database"}, "values": {"mean_charges_e": {"Zr": 1.31, "Cr": -1.51, "Al": 0.71, "Ge": -2.26}, "mean_basin_volumes_Å3": {"Zr": 15.8, "Cr": 20.6, "Al": 12.4, "Ge": 26.0}}, "ground_state": {"method": "r²SCAN", "program": "our DFT code", "energy_above_hull_meV_per_atom": 102, "magnetic_order": "antiferromagnetic"}, "run_times": {"this_property": ["Our DFT code, r²SCAN single point with Bader charges (18 atoms, 384 k-points, spin-polarised): 59 s on 16 vCPUs (Intel Xeon)."]}}